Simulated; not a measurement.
{"formula": "Bi4As2S3", "space_group": "P-3m1", "property": "relaxed structure and formation energy", "method": {"name": "r²SCAN+rVV10", "program": "dft", "known_error": "On layered crystals in our tests, it missed measured formation enthalpies by 0.08 eV per atom and volumes by 1.9% on average. Its competing phases and elements may have used one too. Put on one zero, their energies agreed within 0.13 meV per atom in nine of ten, but about one magnetic run in fifty ended in another state."}, "notes": ["The hull is built from a list of measured and predicted phases of these elements, in the same method. Most of those were relaxed by a learned potential and then loosely by DFT, which in a few left the potential's cell as it was.", "Without spin–orbit coupling, which lowers free atoms of Tl, Pb, Bi and Po, the cohesive energy is too high.", "A label such as Bi1 counts that element's sites, in the structure's order.", "The formation energy is relative to rhombohedral Bi, grey As and orthorhombic S₈.", "Our list of phases has no other structure of this formula, so none was compared.", "Without spin–orbit coupling, the gap in r²SCAN+rVV10 of a compound of Pb, Bi or Po can be far wider than the real one, as it is in PbTe and Bi₂Te₃.", "With spin–orbit coupling a gap in r²SCAN+rVV10 is usually too narrow, so it needn't be nearer the real one than the gap without."], "caution": "Some of these results are doubtful; see the notes after them.", "structure": {"cell": {"a": 4.109, "c": 16.239}, "sites": [["Bi", "2c", 0, 0, 0.3339], ["Bi", "2d", "1/3", "2/3", 0.1126], ["As", "2d", "1/3", "2/3", 0.7887], ["S", "1a", 0, 0, 0], ["S", "2d", "1/3", "2/3", 0.4179]], "relaxed_in": "r²SCAN+rVV10", "before_relaxation": {"source": "a calculated one from the Alexandria database", "space_group": "P-3m1", "cell": {"a": 4.147, "c": 17.544}, "sites": [["Bi", "2c", 0, 0, 0.3127], ["Bi", "2d", "1/3", "2/3", 0.1049], ["As", "2d", "1/3", "2/3", 0.8024], ["S", "1a", 0, 0, 0], ["S", "2d", "1/3", "2/3", 0.3907]]}}, "values": {"formation_energy_eV_per_atom": -0.212, "energy_above_hull_meV_per_atom": 60, "cohesive_energy_eV_per_atom": 3.05, "band_gap_eV": 0.78, "gap_is_direct": false, "least_direct_gap_eV": 0.94, "density_g_per_cm3": 7.57, "volume_Å3_per_atom": 26.38, "magnetic_order": "none", "formation_energy_with_spin_orbit_eV_per_atom": -0.106, "band_gap_with_spin_orbit_eV": 0.0, "states_at_fermi_level_with_spin_orbit_per_eV_per_atom": null, "dimensions_of_bonding": 2, "is_polar": false, "nearest_neighbours_Å": {"Bi–S": 2.74, "Bi–As": 2.86}, "neighbours": {"Bi1": "3 S at 2.74 Å and 3 As at 3.10 Å [BiS₃As₃ octahedron, angles 83 to 97°]", "Bi2": "3 As at 2.86 Å and 3 S at 3.00 Å", "As": "6 Bi (3 at 2.86 and 3 at 3.10 Å)", "S1": "6 Bi at 3.00 Å", "S2": "3 Bi at 2.74 Å"}, "lowest_mixture_of_other_formulas": [{"formula": "Bi2S3", "space_group": "Pnma", "share_of_atoms": 0.556, "formation_energy_eV_per_atom": -0.454, "structure_is_from": "the Materials Project"}, {"formula": "BiAs", "space_group": "R3m", "share_of_atoms": 0.444, "formation_energy_eV_per_atom": -0.046, "structure_is_by_analogy": true}], "energy_above_that_mixture_meV_per_atom": 60}, "notes_on_the_results": {"notes": ["DFT reaches this structure both by itself and after a learned potential has taken the relaxation's first steps. No distortion of lower symmetry was looked for, except any that an order of spins or orbitals brings, so the crystal may be unstable against one.", "The values with spin–orbit coupling rest on a further run, with no atom moved. All the others leave it out. In our tests on four compounds of Pb, formation energies lay 0.12 eV per atom below measured enthalpies on average without the coupling, and 0.03 below with it. Its states at the Fermi level have no value with spin–orbit coupling, since the mesh of k-points doesn't resolve so few.", "The crystal's relaxation moved far from the starting structure.", "Through its 3 As and 3 S, Bi1 shares edges with 9 Bi, and corners with 3 Bi (Bi–As–Bi 174°). Through its 3 As and 3 S, Bi2 shares edges with 12 Bi, and corners with 6 Bi (Bi–As/S–Bi 174 to 180°).", "The strongest bonds, judged by their lengths, form layers, and the shortest contact between those is S–S at 3.57 Å.", "No moments survive from a start with parallel spins.", "The band gap is indirect, from a point near k = (0.02, 0.06, 0.39) to A. At their nearest, the two edges' k-points lie 0.13 Å⁻¹ apart. The least direct gap lies at Γ. Here k is in the reciprocal axes of the conventional cell.", "With spin–orbit coupling any gap is at most 0.05 eV."]}, "run_times": {"relaxation_and_ground_state": ["The learned potential PET-MAD, first guess at the structure, which DFT may not use (9 atoms): 12 s on 4 vCPUs (Intel Xeon).", "r²SCAN+rVV10 single point, 3 runs (9 atoms): from 8 s (72 k-points) to 15 s (72 k-points, spin-polarised) on 4 vCPUs (AMD EPYC), summing to 35 s.", "r²SCAN+rVV10 relaxation, 2 runs (9 atoms): 7 s (225 k-points, 4 steps) and 11 s (98 k-points, 8 steps) on 16 vCPUs (AMD EPYC).", "r²SCAN+rVV10 relaxation, 2 runs (9 atoms): 15 s (72 k-points, 6 steps) and 16 s (36 k-points, 9 steps) on 4 vCPUs (AMD EPYC).", "r²SCAN+rVV10 single point with band energies, 2 runs (9 atoms, 144 k-points): 6 s (bands at 51 k-points) and 9 s (bands at 96 k-points) on 16 vCPUs (AMD EPYC).", "r²SCAN+rVV10 single point with band energies (9 atoms, 144 k-points, bands at 36 k-points): 14 s on 4 vCPUs (AMD EPYC).", "r²SCAN+rVV10+SOC single point with band energies, 2 runs (9 atoms, 72 k-points): 8 s (bands at 10 k-points) and 11 s (with a search for the band edges over many further k-points) on 16 vCPUs (AMD EPYC).", "r²SCAN+rVV10+SOC single point with density of states (9 atoms, 98 k-points, 784-point k-mesh for the density of states): 77 s on 16 vCPUs (AMD EPYC).", "Together these used 41 vCPU-minutes."]}}